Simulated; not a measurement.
{"formula": "Ti3SnO7", "space_group": "P2_1/m", "property": "electronic permittivity and Born charges", "method": {"name": "HSE06 perturbation theory, with the ions held, on the structure from r²SCAN", "program": "dft", "known_error": "In our tests of HSE06 on 19 crystals without moments, the electronic permittivity was typically 2% from the measured one, and at worst 35% too low."}, "notes": ["Those differ slightly, which adds to the error of any difference between the runs, and can by itself fail a check.", "The indices and the reflectance, at normal incidence, hold well below the gap and above the vibrations, and the polarisability is by Clausius and Mossotti's relation. A single permittivity is a mean over directions, and the single index and the reflectance follow from the mean electronic permittivity. The principal indices are listed lowest first, and the birefringence is their spread.", "Tensors have x along a and y in the plane of a and b, and a Born tensor is that of the atom at its site's listed position, with a row for each direction of the field. An element's sites are numbered in the structure's order.", "The values leave out spin–orbit coupling.", "The remaining notes are on the crystal's structure and ground state.", "The gap in r²SCAN is typically 20 to 30% too narrow, by our tests."], "caution": "Some of these results are doubtful; see the notes after them.", "structure": {"cell": {"a": 6.561, "b": 3.779, "c": 10.748, "beta": 97.94}, "sites": [["Ti", "2e", 0.0485, 0.25, 0.3951], ["Ti", "2e", 0.1942, 0.25, 0.0649], ["Ti", "2e", 0.7497, 0.25, 0.156], ["Sn", "2e", 0.5007, 0.25, 0.6385], ["O", "2e", 0.0688, 0.25, 0.2169], ["O", "2e", 0.2397, 0.25, 0.8818], ["O", "2e", 0.3422, 0.25, 0.4505], ["O", "2e", 0.458, 0.25, 0.1235], ["O", "2e", 0.7484, 0.25, 0.3271], ["O", "2e", 0.8567, 0.25, 0.9806], ["O", "2e", 0.9684, 0.25, 0.5727]], "relaxed_in": "r²SCAN", "starting_structure": "a guess, made by putting other elements into another crystal's structure, and relaxing or resizing it with learned potentials"}, "values": {"electronic_permittivity": 5.65, "refractive_index": 2.38, "principal_refractive_indices": [2.327, 2.393, 2.408], "birefringence": 0.082, "reflectance_below_the_gap": 0.166, "electronic_polarisability_Å3_per_formula_unit": 19.1, "electronic_permittivity_tensor": [[5.8, 0, 0], [0, 5.73, 0], [0, 0, 5.41]], "born_charges_e": [{"site": "Ti1", "mean": 6.28, "tensor": [[6.34, 0, 0.28], [0, 6.49, 0], [0.86, 0, 6.02]]}, {"site": "Ti2", "mean": 5.73, "tensor": [[6.34, 0, -0.32], [0, 5.11, 0], [0, 0, 5.73]]}, {"site": "Ti3", "mean": 5.75, "tensor": [[5.81, 0, 0.35], [0, 6.05, 0], [0.14, 0, 5.38]]}, {"site": "Sn", "mean": 3.45, "tensor": [[3.02, 0, -0.31], [0, 4.03, 0], [-0.45, 0, 3.29]]}, {"site": "O1", "mean": -3.08, "tensor": [[-3.41, 0, 1.19], [0, -1.12, 0], [0.82, 0, -4.71]]}, {"site": "O2", "mean": -3.04, "tensor": [[-1.41, 0, 0.49], [0, -5.08, 0], [0.5, 0, -2.65]]}, {"site": "O3", "mean": -3.08, "tensor": [[-3.87, 0, -0.58], [0, -2.57, 0], [-0.76, 0, -2.81]]}, {"site": "O4", "mean": -2.89, "tensor": [[-5.6, 0, -1.38], [0, -1.23, 0], [-1.51, 0, -1.85]]}, {"site": "O5", "mean": -3.04, "tensor": [[-3.42, 0, -0.39], [0, -2.06, 0], [-0.16, 0, -3.65]]}, {"site": "O6", "mean": -2.9, "tensor": [[-2.11, 0, 0.04], [0, -4.2, 0], [0.1, 0, -2.39]]}, {"site": "O7", "mean": -3.16, "tensor": [[-1.68, 0, 0.64], [0, -5.42, 0], [0.46, 0, -2.38]]}]}, "ground_state": {"method": "r²SCAN", "program": "dft", "energy_above_hull_meV_per_atom": 36, "magnetic_order": "none"}, "notes_on_the_results": {"notes": ["The field's k-mesh was a little too coarse. So HSE06's response is corrected by two thirds of the change that r²SCAN shows from that mesh to a converged one, since HSE06's electronic permittivity changed by about that share in our tests. Uncorrected, the mean electronic permittivity is 5.58.", "The structure's stability wasn't tested in HSE06. In r²SCAN a vibration at Γ is imaginary, at 79i cm⁻¹."]}, "run_times": {"this_property": ["HSE06 single point (22 atoms, 18 k-points): 11 s on 16 vCPUs (AMD EPYC).", "HSE06 DFPT permittivity and Born charges with their ground state (22 atoms, 18 k-points): 13 min on 16 vCPUs (AMD EPYC).", "r²SCAN DFPT permittivity and Born charges with their ground state (22 atoms, 18 k-points): 69 s on 16 vCPUs (AMD EPYC).", "r²SCAN DFPT permittivity and Born charges with their ground state (22 atoms, 60 k-points, further k-points of its own for the field's response): 17 s on 16 vCPUs (AMD EPYC).", "Together these used 4.0 vCPU-hours."]}}